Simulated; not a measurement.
{"formula": "AgI", "space_group": "P6_3mc", "property": "the band gap in LAK, TASK, mTASK or HLE17, semilocal stand-ins for a hybrid", "method": {"name": "a meta-GGA made for gaps, starting from the crystal as relaxed in r²SCAN+rVV10", "program": "VASP 6.6.1", "settings": {"functional": "HLE17"}, "run_in": "HLE17", "in_general": "Each meta-GGA is self-consistent on the ground state's structure and magnetic order, without spin–orbit coupling. In our tests against measured gaps, mean errors for s–p semiconductors and wide-gap insulators were: TASK +0.1 and −0.5 eV, mTASK +0.4 and +0.5, LAK −0.2 and −2.4, HLE17 −0.3 and −1.7, and r²SCAN −0.6 and −2.5. All were low for oxides with empty d shells, and TASK averaged −0.7 in oxides and fluorides. VASP gives the levels, and our own scripts find the band edges. Any check in GPAW calls Libxc through a wrapper of our own for LAK and HLE17, and makes some of its PAW files afresh.", "caveats": ["HLE17's authors scaled its exchange and correlation empirically, partly to match semiconductors' measured band gaps, and this crystal may have been among those used."]}, "values": {"band_gap_in_HLE17_in_eV": 2.76, "excess_of_the_least_direct_gap_over_the_band_gap_in_HLE17_in_eV": 0}, "structure": {"cell": {"a": 4.605, "c": 7.538}, "sites": [["Ag", "2b", "1/3", "2/3", 0], ["I", "2b", "1/3", "2/3", 0.3742]], "relaxed_in": "r²SCAN+rVV10", "starting_structure": "a measured one from the Crystallography Open Database"}, "notes_on_the_results": {"notes": ["Band gap in HLE17, by VASP, on the structure that r²SCAN+rVV10 gave: 2.76 eV, direct, at Γ.", "Band gap in r²SCAN+rVV10 itself, by our DFT code in the ground state: 1.79 eV, direct, at Γ."]}, "run_times": {"this_calculation": ["VASP, HLE17 ground state and band-edge search (4 atoms, 75 k-points): 99 s on 16 vCPUs (AMD EPYC)."]}}